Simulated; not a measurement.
{"formula": "Ta2ReBe2", "space_group": "P4/mbm", "property": "optical response and colour of a metal", "method": {"name": "r²SCAN", "program": "dft", "known_error": "In our tests on 21 metals, its reflectance near 633 nm missed the measured one by 4 percentage points in the median, but by 19 to 28 in copper, TiN and AuAl₂, and in an earlier test by 38 in VN."}, "notes": ["The spectrum is that of independent particles, without local fields or spin–orbit coupling. The free electrons' damping isn't calculated, but taken as 0.1 eV. The transitions between bands are smeared by 0.1 eV, and their lifetimes, which would smooth peaks and dips, are left out.", "A reflectance is a flat surface's at normal incidence, and the colour is that of its mirror reflection in daylight. They and ε are means over polarisations. The film is free-standing and has that mean ε, and the sunlight is AM1.5G. The sphere is far smaller than the wavelength, and a value for a range is a mean over photon energy.", "The lowest plasmon is taken as the first energy at which ε₁ rises through zero with an ε₂ under 2, or under 5 if that zero is sharp. The strongest peak of energy loss can lie far higher. Over 8 eV ε₁ often grazes zero, so the plasmon can be many eV wide, and another zero could have counted. Its energy hasn't been tested against measurement."], "values": {"unscreened_plasma_energy_of_free_electrons_eV": 3.86, "least_unscreened_plasma_energy_over_polarisations_eV": 3.07, "polarisation_of_plasmon_and_onset": "along c", "lowest_plasmon_eV": 22.45, "interband_onset_eV": null, "reflectance_percent": {"450 nm": 51, "550 nm": 52, "633 nm": 53, "650 nm": 53}, "permittivity_at_633_nm": {"ε1": 8.5, "ε2": 25}, "interband_ε2": {"0.5 eV": 35, "0.75 eV": 33, "1 eV": 25, "1.25 eV": 25, "1.5 eV": 28, "2 eV": 25, "3 eV": 21, "5 eV": 11}, "colour_CIELAB": {"L*": 78, "a*": 0, "b*": 2, "C*": 2}, "sunlight_absorbed_by_an_opaque_piece_percent": 45, "daylight_through_a_10_nm_film_percent": 19, "width_of_hyperbolic_range_eV": 0.0, "absorption_of_a_small_sphere_in_water_um2_per_um3": {"400 to 700 nm": 10, "700 to 1350 nm": 4.3}, "mean_interband_ε2_from_800_to_2500_nm": 29}, "structure": {"cell": {"a": 6.305, "c": 3.276}, "sites": [["Ta", "4g", 0.1782, 0.6782, 0], ["Re", "2b", 0, 0, 0.5], ["Be", "4h", 0.3819, 0.8819, 0.5]], "relaxed_in": "r²SCAN", "starting_structure": "a calculated one from the Open Quantum Materials Database"}, "ground_state": {"method": "r²SCAN", "program": "dft", "energy_above_hull_meV_per_atom": 0, "magnetic_order": "none"}, "notes_on_the_results": {"notes": ["The free electrons' plasma energy is 3.86 eV (3.1 across c and 5.1 along c). The plasmon is given for light polarised along c, where the crystal conducts best. That polarisation's ε₁ first rises through zero at 1.12 eV, but with an ε₂ of 16 that is too damped to count as a plasmon. The lowest zero that is sharp, or has little loss, is the plasmon at 22.45 eV.", "Up to 8 eV, the mean ε₂ of the transitions between bands has local peaks of 35 at 0.6 eV and 28 at 1.5 eV. For light polarised along c, the ε₂ of the transitions between bands is already over 1 at 0.3 eV, the lowest energy that is looked at, so no onset is given. A clear window, in which it stays under 1 just above the plasmon, is looked for only where the plasmon lies under 5 eV.", "At 633 nm, depending on the polarisation, it reflects 56% across c and 47% along c, a contrast of 9 points.", "The absorption of a small sphere of it in water has no strong, clear peak between 0.5 and 5 eV, but rises to 46 μm² per μm³ by 5 eV. The sphere's plasmon needs ε₁ near −3.5 and a small ε₂.", "From 3.45 eV to 4.25 eV, ε₁ is negative for one polarisation and positive for another, and that is the widest of several such stretches. But to count as hyperbolic it has to be larger in size than ε₂ in both, and no such range is 0.05 eV wide. Within that stretch it comes nearest at 3.57 eV, where ε is −3.1 + 19i across c and 3.0 + 19i along c."]}, "run_times": {"this_property": ["r²SCAN single point with independent-particle optics (10 atoms, 448 k-points, 112-point k-mesh for the optics, 118 bands, k·p interpolation between the k-points): 49 s on 4 vCPUs (Intel Xeon)."]}}